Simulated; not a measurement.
{"formula": "Cd2SiO4", "space_group": "Fddd", "property": "the elastic constants, and the bulk, shear and Young's moduli", "method": {"name": "small strains, starting from the crystal as relaxed in AM05", "program": "VASP 6.6.1", "run_in": "AM05", "as_run": ["VASP strained the relaxed crystal, in AM05."], "by_quantity": ["bulk modulus: AM05, Hill's mean"], "in_general": "The cell is strained slightly along each independent direction, its atoms are relaxed, and the elastic constants are read from the stresses, in the ground state's own method and magnetic order. The moduli are Hill's means for a dense polycrystal at 0 K. They say how a perfect crystal gives at first, and nothing of when it yields or breaks. Our DFT code, VASP or ABINIT gives the forces and stresses, and our own scripts fit the constants to them. Outside our DFT code they also relax the atoms, and they correct VASP's stress for its cutoff."}, "notes": ["VASP strained the relaxed crystal, in AM05."], "structure": {"origin_choice": 2, "cell": {"a": 6.03, "b": 9.883, "c": 11.804}, "sites": [["Cd", "16f", 0.125, 0.4385, 0.125], ["Si", "8a", 0.125, 0.125, 0.125], ["O", "32h", 0.0304, 0.2705, 0.4497]], "relaxed_in": "AM05", "starting_structure": "a calculated one from the Materials Project"}, "values": {"bulk_modulus_in_GPa": 117, "shear_modulus_in_GPa": 41, "Young's_modulus_in_GPa": 110}, "notes_on_the_results": {"notes": ["Elastic constants in GPa (atoms relaxed under strains of about 1%, x along a and y in the plane of a and b): C₁₁ = 171, C₁₂ = 60.0, C₁₃ = 130, C₂₂ = 149, C₂₃ = 82.0, C₃₃ = 269, C₄₄ = 23.2, C₅₅ = 51.9, C₆₆ = 37.5.", "A polycrystal, by Hill's mean: bulk modulus 117 GPa, shear modulus 40.9 GPa, Young's modulus 110 GPa, Poisson's ratio 0.34."]}, "run_times": {"this_calculation": ["The learned potential PET-OMat, finite-difference Hessian to precondition DFT's relaxation, 7 runs (14 atoms): 11 to 12 s each on 4 vCPUs (AMD EPYC), summing to 79 s.", "VASP, AM05 relaxation in a fixed cell for the elastic constants, 7 runs (14 atoms, 5×5×5 k-mesh): from 88 s (2 steps) to 4.3 min (4 steps) on 16 vCPUs, summing to 20 min.", "Together these used 5.4 vCPU-hours."]}}